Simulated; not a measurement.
{"material": "amorphous SiO₂/largely crystalline HfO₂ with an oxide layer of 75% W and 25% Ge", "family": "dipole layers between amorphous silica and largely crystalline hafnia", "design": {"dopant": "W", "codopant": "Ge", "share": 25}, "added_cations_1e14_per_cm2": {"Ge": 1.81, "W": 5.44}, "method": "Learned potentials made this structure. NEP89 quenched the two films, and PET-MAD relaxed them, and then, with every mass set to 25 u, melted the middle of the stack at 5000 K, held it at 3200 K for 4.5 ps, cooled it to 1400 K in 9 ps and then to 100 K, and relaxed it. r²SCAN at 500 eV (PAW, Γ point, dipole correction) then relaxed it for up to 12 steps, towards 0.12 eV/Å. Atoms tagged 0 stayed where the potentials put them, and those tagged 2 moved as one body. The undoped stacks' and crystalline oxides' values were calculated beforehand in the DFT code, with the same PAW files. A threshold shift is the vacuum step of a blank, which is the same stack with a layer of HfO₂, less this stack's.", "check_against_measurements": "This method missed its check: for six elements, differences between mean shifts were 0.32 V off, where 0.25 was allowed and predicting no change gives 0.44. That supports a large change's direction, and not its size. The other quantities are unchecked. No measured shift was compared for Ge. No measured shift was compared for W.", "limits": "There is no silicon channel, gate metal or fixed charge, and the layer was put at the interface by hand. The potentials have no explicit long-range electrostatics. PET-MAD's energies favour large dipoles more than r²SCAN's do, so it probably exaggerates differences between layers. The slab's free faces can set its gap. The melt's height is fixed by an assumed volume for each oxide, which the added thickness mostly repeats.", "note": "This is one small glass. Its step scatters from glass to glass by 0.6 to 1.2 V, depending on the layer, so only the mean of many is a prediction. A state's shares are as the DFT code divides it among the atoms, and another division would give other shares.", "zero_of_the_shifts": "The blank only adds HfO₂ to HfO₂, which should shift nothing, yet its vacuum step lies 0.26 ± 0.05 V from that of the stack with no layer, for an unknown cause. So the zero of these shifts is unsure by about that much, and those from the blank were mostly more negative than the measured ones.", "threshold_shift_of_all_cells_V": {"mean": -0.291, "standard_error": 0.09, "cells": 120, "mean_from_the_stack_with_no_layer": -0.028}, "r2SCAN": {"vacuum_step_hafnia_less_silica_eV": -0.921, "slab_gap_eV": 2.832, "highest_filled_state_shares": {"Si": 0.0, "O": 0.96, "Hf": 0.04, "W": 0.0, "Ge": 0.0}, "lowest_empty_state_shares": {"Si": 0.03, "O": 0.39, "Hf": 0.0, "W": 0.58, "Ge": 0.0}, "threshold_shift_V": -0.451, "largest_force_left_eV_per_angstrom": 0.215, "dopants": {"Ge": {"effective_coordination_number": 3.92, "oxygen_bond_angstrom": 1.752, "share_of_its_oxygens_on_Si": 0.0, "share_of_its_oxygens_on_Hf": 0.62}, "W": {"effective_coordination_number": 4.27, "oxygen_bond_angstrom": 1.809, "share_of_its_oxygens_on_Si": 0.42, "share_of_its_oxygens_on_Hf": 0.19}}, "Si_O_Si_bridges": 42, "oxygens_on_one_Si": 12, "O_O_bonds": 0}, "structure_from_the_learned_potentials": {"cell_angstrom": [10.5, 10.5, 30.0], "elements": "Si Si Si O Si O Si O O O O Si Si Si Si O O Si O Si Si O O Si O Si O O Si O O Si O Si O Si Si O Si Si Si O O O O O O O O Si O O O O Si O O O O O O O O O O O O O O O O O O Hf Hf O O O O O O O O O Hf O O O O O O O O Hf O O O Hf O Hf O O Hf O Hf Hf Hf O O O Hf O O Hf Hf O O Hf O O Hf Hf O O O Hf Hf O O Hf Hf O Hf O O O O Hf Hf O O Hf O O W O O O O Ge O O O W O O Ge O O O O O O O W O W O O W O O O W", "tags": "101111000111011101011101101001101000010001110000010101001001000001010111211112112111222122212111221211221122222222112222112121111211212112121221111111111111111111111111111111", "positions_angstrom": [[2.768, 8.965, 12.371], [4.583, 10.281, 6.017], [4.284, 7.131, 10.45], [9.752, 10.114, 12.051], [8.292, 6.942, 13.909], [8.25, 3.828, 9.975], [7.96, 3.932, 8.403], [3.571, 0.845, 5.259], [2.392, 4.998, 7.521], [0.75, 1.515, 10.956], [5.613, 7.046, 9.499], [8.604, 3.288, 12.863], [2.43, 1.911, 5.776], [2.329, 1.161, 11.029], [4.756, 2.666, 10.497], [2.901, 0.579, 9.627], [4.439, 0.126, 7.62], [8.474, 1.841, 15.225], [9.932, 1.533, 7.275], [8.462, 5.146, 10.884], [9.733, 0.949, 11.108], [3.646, 8.508, 11.064], [4.771, 2.489, 8.798], [10.233, 8.567, 11.924], [5.242, 4.092, 11.004], [3.667, 1.329, 8.422], [3.116, 6.397, 9.63], [2.744, 3.464, 5.348], [8.448, 7.494, 6.574], [6.86, 6.175, 13.725], [7.924, 2.445, 16.587], [3.612, 7.319, 6.304], [5.067, 7.253, 15.799], [7.721, 10.218, 5.836], [0.664, 5.128, 5.655], [2.115, 6.365, 8.353], [6.062, 6.389, 8.043], [8.801, 1.974, 11.94], [2.249, 4.91, 5.896], [8.604, 1.15, 8.129], [9.87, 1.815, 5.672], [3.254, 2.496, 11.163], [10.281, 8.407, 10.307], [8.889, 6.308, 9.915], [9.361, 3.34, 5.334], [0.924, 1.578, 5.207], [7.606, 2.42, 7.944], [9.434, 7.773, 7.852], [8.337, 8.736, 5.534], [9.96, 7.257, 9.247], [4.711, 6.505, 7.182], [5.287, 3.114, 15.813], [7.852, 10.403, 7.448], [4.471, 4.54, 13.724], [9.651, 4.77, 6.078], [9.295, 4.494, 7.65], [0.687, 6.285, 8.999], [6.132, 10.405, 5.49], [3.072, 6.178, 5.248], [9.296, 4.604, 12.175], [4.128, 8.732, 5.718], [7.008, 7.414, 7.268], [8.808, 6.131, 5.744], [6.715, 4.896, 8.032], [2.352, 7.602, 7.314], [9.175, 7.525, 12.646], [8.712, 0.802, 5.092], [1.259, 8.333, 12.43], [2.51, 1.845, 7.403], [9.047, 0.782, 9.648], [7.075, 5.75, 11.352], [5.716, 1.531, 11.184], [8.591, 1.665, 24.834], [7.959, 6.576, 20.951], [6.533, 10.356, 20.838], [9.04, 6.94, 19.278], [0.818, 1.717, 16.726], [8.561, 3.415, 22.88], [9.427, 0.491, 15.434], [10.29, 1.585, 21.319], [0.906, 8.651, 24.908], [5.024, 8.82, 21.204], [6.988, 5.062, 20.279], [0.561, 5.708, 17.325], [4.716, 5.153, 23.364], [8.595, 8.657, 24.844], [8.558, 10.404, 22.888], [3.517, 8.55, 13.78], [5.835, 3.406, 23.068], [3.345, 1.657, 24.846], [8.564, 6.915, 22.879], [2.77, 2.357, 14.672], [0.591, 6.909, 23.079], [3.911, 1.39, 19.372], [7.483, 1.827, 20.964], [9.622, 5.355, 21.194], [3.347, 8.648, 24.834], [7.305, 6.906, 24.46], [2.319, 1.867, 20.707], [9.971, 5.161, 23.366], [7.212, 9.98, 16.638], [0.034, 8.17, 15.25], [7.3, 3.41, 24.46], [3.312, 6.886, 22.886], [9.283, 9.014, 19.527], [1.227, 0.08, 20.892], [9.971, 8.656, 23.377], [3.306, 10.41, 22.89], [3.306, 3.397, 22.88], [3.345, 5.144, 24.84], [9.972, 1.658, 23.372], [0.904, 1.659, 24.903], [0.902, 5.159, 24.898], [7.303, 10.408, 24.468], [4.294, 8.604, 19.322], [0.05, 0.193, 19.259], [0.583, 3.408, 23.082], [2.056, 10.404, 24.478], [6.156, 8.654, 24.892], [0.584, 10.406, 23.094], [6.151, 3.379, 20.798], [2.673, 3.824, 20.924], [6.15, 5.157, 24.89], [8.009, 0.051, 19.332], [8.592, 5.165, 24.831], [10.1, 5.203, 19.208], [9.126, 1.696, 19.747], [9.197, 5.965, 14.874], [4.904, 1.663, 21.23], [2.055, 6.9, 24.471], [6.459, 3.65, 17.26], [7.691, 8.604, 20.83], [4.714, 1.658, 23.37], [0.0, 8.89, 21.151], [6.152, 1.663, 24.893], [2.817, 10.086, 19.698], [5.364, 10.475, 19.238], [4.723, 8.652, 23.368], [2.833, 5.251, 18.082], [5.83, 10.407, 23.084], [6.006, 7.72, 18.541], [2.055, 3.404, 24.469], [5.837, 6.903, 23.07], [4.495, 4.66, 21.211], [5.784, 5.114, 12.542], [9.466, 8.773, 17.488], [2.558, 0.068, 12.194], [7.338, 1.214, 14.233], [6.992, 3.587, 12.935], [3.819, 3.732, 15.137], [1.314, 5.831, 14.27], [2.341, 7.251, 16.223], [1.479, 5.024, 19.83], [0.38, 6.454, 15.546], [4.653, 6.41, 11.876], [7.26, 5.509, 16.974], [5.897, 6.556, 17.289], [4.039, 9.185, 17.178], [4.713, 0.655, 13.764], [2.758, 4.538, 16.205], [3.496, 1.335, 17.331], [4.867, 5.173, 17.702], [2.253, 9.983, 15.512], [6.539, 9.64, 12.464], [8.681, 9.404, 16.022], [3.31, 3.474, 19.053], [2.295, 1.204, 16.036], [5.814, 2.74, 18.924], [9.233, 2.968, 14.323], [6.158, 0.754, 12.864], [3.225, 6.99, 18.926], [7.906, 8.249, 14.802], [9.254, 3.48, 18.906], [3.573, 8.362, 15.686]]}, "structure_after_r2SCAN": {"cell_angstrom": [10.5, 10.5, 30.0], "elements": "Si Si Si O Si O Si O O O O Si Si Si Si O O Si O Si Si O O Si O Si O O Si O O Si O Si O Si Si O Si Si Si O O O O O O O O Si O O O O Si O O O O O O O O O O O O O O O O O O Hf Hf O O O O O O O O O Hf O O O O O O O O Hf O O O Hf O Hf O O Hf O Hf Hf Hf O O O Hf O O Hf Hf O O Hf O O Hf Hf O O O Hf Hf O O Hf Hf O Hf O O O O Hf Hf O O Hf O O W O O O O Ge O O O W O O Ge O O O O O O O W O W O O W O O O W", "tags": "101111000111011101011101101001101000010001110000010101001001000001010111211112112111222122212111221211221122222222112222112121111211212112121221111111111111111111111111111111", "positions_angstrom": [[2.773, 9.045, 12.333], [4.583, 10.281, 6.017], [4.286, 7.21, 10.423], [9.836, 10.173, 12.022], [8.365, 7.077, 13.886], [8.259, 3.847, 9.973], [7.96, 3.932, 8.403], [3.571, 0.845, 5.259], [2.392, 4.998, 7.521], [0.727, 1.633, 10.939], [5.611, 7.09, 9.473], [8.592, 3.358, 12.87], [2.43, 1.911, 5.776], [2.301, 1.233, 11.005], [4.755, 2.729, 10.496], [2.863, 0.607, 9.618], [4.439, 0.126, 7.62], [8.409, 2.05, 15.313], [9.932, 1.533, 7.275], [8.486, 5.172, 10.864], [9.731, 1.014, 11.116], [3.674, 8.6, 11.031], [4.771, 2.489, 8.798], [10.274, 8.626, 11.864], [5.184, 4.171, 11.038], [3.667, 1.329, 8.422], [3.116, 6.445, 9.632], [2.744, 3.464, 5.348], [8.448, 7.494, 6.574], [6.949, 6.298, 13.688], [7.999, 2.714, 16.697], [3.612, 7.319, 6.304], [5.231, 7.788, 15.804], [7.721, 10.218, 5.836], [0.664, 5.128, 5.655], [2.115, 6.365, 8.353], [6.062, 6.389, 8.043], [8.777, 1.988, 12.012], [2.249, 4.91, 5.896], [8.604, 1.15, 8.129], [9.87, 1.815, 5.672], [3.249, 2.545, 11.133], [10.313, 8.466, 10.247], [8.919, 6.337, 9.913], [9.361, 3.34, 5.334], [0.924, 1.578, 5.207], [7.606, 2.42, 7.944], [9.434, 7.773, 7.852], [8.337, 8.736, 5.534], [9.983, 7.279, 9.24], [4.711, 6.505, 7.182], [5.48, 3.507, 15.954], [7.852, 10.403, 7.448], [4.575, 4.814, 13.816], [9.651, 4.77, 6.078], [9.295, 4.494, 7.65], [0.688, 6.282, 8.993], [6.132, 10.405, 5.49], [3.072, 6.178, 5.248], [9.316, 4.634, 12.152], [4.128, 8.732, 5.718], [7.008, 7.414, 7.268], [8.808, 6.131, 5.744], [6.715, 4.896, 8.032], [2.352, 7.602, 7.314], [9.224, 7.59, 12.579], [8.712, 0.802, 5.092], [1.292, 8.36, 12.351], [2.51, 1.845, 7.403], [9.028, 0.836, 9.664], [7.095, 5.795, 11.3], [5.75, 1.637, 11.185], [8.482, 2.265, 24.805], [7.895, 7.203, 20.894], [6.474, 10.913, 20.805], [9.005, 7.524, 19.216], [0.797, 2.076, 16.228], [8.451, 4.016, 22.85], [9.336, 0.677, 15.423], [10.182, 2.199, 21.285], [0.797, 9.251, 24.878], [4.967, 9.385, 21.201], [6.899, 5.675, 20.32], [0.58, 6.01, 17.266], [4.606, 5.753, 23.334], [8.485, 9.258, 24.814], [8.449, 11.004, 22.858], [3.462, 8.622, 13.758], [5.726, 4.007, 23.038], [3.236, 2.258, 24.817], [8.454, 7.515, 22.849], [3.156, 2.576, 14.604], [0.481, 7.51, 23.049], [3.826, 1.894, 19.383], [7.405, 2.38, 20.974], [9.558, 5.952, 21.145], [3.237, 9.248, 24.805], [7.195, 7.506, 24.431], [2.231, 2.425, 20.688], [9.861, 5.762, 23.336], [7.48, 9.785, 16.886], [0.148, 8.343, 15.213], [7.19, 4.011, 24.431], [3.202, 7.487, 22.857], [9.264, 9.616, 19.424], [1.128, 0.684, 20.874], [9.862, 9.256, 23.348], [3.196, 11.01, 22.86], [3.197, 3.998, 22.851], [3.235, 5.744, 24.811], [9.862, 2.259, 23.343], [0.795, 2.259, 24.873], [0.792, 5.759, 24.869], [7.193, 11.008, 24.439], [4.2, 9.088, 19.338], [-0.011, 0.84, 19.215], [0.474, 4.009, 23.052], [1.946, 11.005, 24.448], [6.046, 9.254, 24.862], [0.475, 11.006, 23.065], [6.092, 3.97, 20.811], [2.616, 4.378, 20.885], [6.04, 5.758, 24.86], [7.952, 0.634, 19.289], [8.482, 5.766, 24.801], [10.011, 5.76, 19.184], [9.009, 2.286, 19.719], [9.331, 6.099, 14.81], [4.816, 2.262, 21.199], [1.945, 7.501, 24.441], [6.681, 4.138, 17.343], [7.646, 9.205, 20.767], [4.605, 2.258, 23.34], [-0.103, 9.49, 21.086], [6.043, 2.264, 24.864], [2.738, 10.605, 19.737], [5.286, 10.998, 19.214], [4.613, 9.252, 23.338], [2.838, 5.726, 18.035], [5.721, 11.008, 23.054], [5.931, 8.158, 18.666], [1.946, 4.005, 24.439], [5.727, 7.503, 23.04], [4.422, 5.24, 21.195], [5.816, 5.234, 12.514], [9.982, 9.242, 17.494], [2.511, 0.142, 12.172], [7.179, 1.47, 14.417], [6.98, 3.657, 12.893], [3.988, 4.028, 15.274], [1.496, 6.032, 14.21], [2.519, 7.407, 16.239], [1.398, 5.485, 19.746], [0.504, 6.616, 15.462], [4.694, 6.527, 11.854], [7.358, 6.062, 17.069], [5.943, 7.059, 17.347], [3.916, 9.524, 17.205], [4.811, 0.48, 13.621], [2.763, 4.664, 16.274], [3.329, 1.743, 17.367], [4.873, 5.68, 17.586], [2.369, 10.285, 15.37], [6.974, 9.916, 12.422], [8.94, 9.506, 16.055], [3.345, 3.989, 19.065], [2.375, 1.52, 15.894], [5.873, 3.315, 18.929], [9.18, 3.116, 14.349], [6.278, 0.908, 12.865], [3.16, 7.454, 18.952], [8.105, 8.404, 14.78], [8.996, 4.105, 18.859], [3.614, 8.672, 15.676]]}, "run_times": ["melt and quench of 2 cells with the learned potential PET-MAD, 64 runs (174 atoms): 2,269 to 6,109 s each on 4 vCPUs (AMD EPYC, Intel Xeon).", "r²SCAN relaxation, 127 runs (174 atoms): 127 to 1,361 s each on 16 vCPUs (AMD EPYC, Intel Xeon).", "HSE06 single point, 4 runs (174 atoms): 421 to 807 s each on 16 vCPUs (AMD EPYC, Intel Xeon)."]}